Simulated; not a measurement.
{"formula": "Sb2O3", "space_group": "Pccn", "property": "point defect", "of": {"defect": "interstitial Sb"}, "method": {"name": "HSE06 supercell at one k-point, with the atoms held where r²SCAN left them after a search in PBEsol, and corrected for its size", "program": "VASP 6.6.1, with our DFT code for the band gap and the permittivities, and pydefect 0.10.1 for the correction"}, "notes": ["Charges from +3 to −3 were calculated, in a supercell of 80 atoms whose images lie 10.9 Å apart. There, at one mean-value k-point, away from Γ, VASP relaxed 27 defect structures with PBEsol, and then, with r²SCAN, the best at each charge that the defect held. A relaxation stops, often at its first step in the second functional, once it is predicted to gain under 4 meV more in the first or 8 meV in the second, and that gain is counted. One that runs out of steps may have up to 50 meV left. The size correction (after Kumagai and Oba) uses a static permittivity taken as 13 to over 200 by axis. In our DFT code's perturbation theory with r²SCAN a polar vibration is too near zero in frequency to fix the permittivity, and that vibration is taken as real and very soft.", "The search stops at a charge of +3, though the defect has more electrons to lose. So a level may be missing where the Fermi level is low.", "The remaining notes are on the crystal's structure and ground state.", "The gap in r²SCAN is typically 20 to 30% too narrow, by our tests."], "caution": "Some of these results are doubtful; see the notes after them.", "values": {"host_band_gap_eV": 3.19, "stable_charges": null, "transition_levels": [{"charges": "+3/+1", "above_valence_band_eV": 1.95, "below_conduction_band_eV": 1.24}, {"charges": "+1/-3", "above_valence_band_eV": 2.16, "below_conduction_band_eV": 1.03}]}, "structure": {"cell": {"a": 5.029, "b": 12.519, "c": 5.438}, "sites": [["Sb", "8e", 0.0465, 0.1274, 0.1786], ["O", "4c", 0.25, 0.25, 0.0247], ["O", "8e", 0.152, 0.0592, 0.8567]], "relaxed_in": "r²SCAN", "starting_structure": "a measured one from the Crystallography Open Database"}, "ground_state": {"method": "r²SCAN", "program": "our DFT code", "energy_above_hull_meV_per_atom": 0, "magnetic_order": "none"}, "notes_on_the_results": {"notes": ["VASP then ran HSE06 on eight of the defect's structures and on the perfect cell, with the atoms held. Those are the states that were stable in r²SCAN or might become so, and the hybrid hasn't tested any other charge. The valence-band top is the perfect cell's highest level, moved by r²SCAN's step from its k-point to the true top, and the gap of 3.2 eV is HSE06's by our DFT code. These values leave out spin–orbit coupling, which hardly changes the ground state's gap.", "The study in r²SCAN has these doubts. A separate search, for the crystal's doping limits, found this defect lower, with a formation energy at the valence-band top of −4.04 eV at a charge of +5 and −2.94 eV at +4. So which charges are stable isn't settled, nor is any level or energy that this undercuts. The hybrid ran only on its structures, so a level beside a charge of +5 and +4 isn't settled here either.", "As the Fermi level rises through the gap, the defect's charge seems to go from +3 to +1, then −3. (+3/+1) lies 1.95 eV above the valence-band top and 1.24 eV below the conduction-band bottom. It takes more than one electron at once (negative U), and there the charge +2 lies 0.52 eV higher. (+1/−3) lies 2.16 eV above the valence-band top and 1.03 eV below the conduction-band bottom. It takes more than one electron at once (negative U), and there the charge 0 lies 0.70 eV higher, −1 lies 0.11 eV higher and −2 lies 0.41 eV higher.", "Counting from the valence-band top, the study from r²SCAN's energies, in the same gap, has (+3/+1) at 1.95 eV; (+1/−3) at 2.09 eV.", "At a charge of +3, it has 3 O at 1.94 to 2.00 Å, and one Sb atom has moved 1.7 Å away from it. At a charge of +1, it has 2 O at 2.00 Å, and one Sb atom has moved 1.4 Å away from it. At a charge of −3, it has 3 Sb at 2.77 to 3.17 Å and 1 O at 3.28 Å, and one O atom has moved 2.3 Å away from it.", "Only its likeliest places were calculated, so a lower one may have been missed. At a charge of −3 it has pushed one O so far that it may have taken that atom's site, and left that atom as the interstitial. The two may then cost less apart. Only the nearest neighbours are listed, so longer bonds may be left out.", "HSE06 often makes so wide a gap too narrow, by a few tenths of an eV or, in the widest, by over 2 eV, so levels may lie further from one edge or both than is given, and one just inside the true gap may be missed.", "Another form of this crystal is 2 meV per atom lower, so this one may be unstable to a distortion that this supercell can't hold."], "on_the_method": {"known_error": "This sort of defect wasn't checked systematically, but donors' levels deeper than 0.1 eV were 0.3 eV from measured ones on average, and anion vacancies' 0.5 eV."}}, "run_times": {"this_property": ["Our DFT code, r²SCAN single point, 2 runs (20 atoms): 15 s (36 k-points) and 28 s (120 k-points) on 4 vCPUs (AMD EPYC).", "Our DFT code, HSE06 single point (20 atoms, 36 k-points): 77 s on 16 vCPUs (AMD EPYC).", "Our DFT code, r²SCAN single point with band energies (20 atoms, 64 k-points, bands at 4 k-points): 23 s on 4 vCPUs (AMD EPYC).", "Our DFT code, r²SCAN DFPT Γ-point phonons, permittivity and Born charges with their ground state (20 atoms, 48 k-points, further k-points of its own for the field's response): 67 s on 16 vCPUs (AMD EPYC).", "Our DFT code, r²SCAN DFPT Γ-point phonons with their ground state (20 atoms, 160 k-points): 1.9 min on 16 vCPUs (AMD EPYC).", "pydefect, finite-size charge corrections, 48 runs: 3 to 13 s each on 4 vCPUs, summing to 2.9 min.", "Its runs, timed or not, include those on the perfect crystal, and the semilocal search for the defect's structures."]}}